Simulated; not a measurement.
{"formula": "BaCoO2", "space_group": "P3_121", "property": "band gap and magnetic moments under pressure", "method": {"name": "r²SCAN+U (U = 2.3 eV on Co), from cells of slightly less and more volume with the shape and atoms relaxed, at 0 K", "program": "dft", "known_error": "In our tests of r²SCAN on nine mostly stiff crystals without moments, the gap's dE/d ln V was on average 1.0 eV from the measured one and its dE/dP 7 meV per GPa, though a soft crystal's error per GPa can be many times that, and those tests say nothing of a magnet's slopes."}, "notes": ["The remaining notes are on the crystal's structure and ground state.", "In our tests on oxides, the gap in r²SCAN with a U missed measured ones by 0.5 eV on average, and was about as often too wide as too narrow.", "r²SCAN+U can choose the wrong magnetic order, or give one to a crystal that really has none."], "caution": "Some of these results are doubtful; see the notes after them.", "values": {"gap_slope_with_pressure_meV_per_GPa": -1.3, "gap_slope_with_log_volume_eV": 0.12, "least_direct_gap_slope_with_log_volume_eV": 0.12, "log_moment_slope_with_log_volume": 0.14, "hydrostatic_bulk_modulus_GPa": 90.7}, "structure": {"cell": {"a": 5.886, "c": 6.731}, "sites": [["Ba", "3a", 0.346, 0, "1/3"], ["Co", "3b", 0.4152, 0, "5/6"], ["O", "6c", 0.1258, 0.7001, 0.959]], "relaxed_in": "r²SCAN+U (U = 2.3 eV on Co)", "starting_structure": "a calculated one from the Materials Project"}, "ground_state": {"method": "r²SCAN+U", "program": "dft", "energy_above_hull_meV_per_atom": 0, "band_gap_eV": 1.91, "magnetic_order": "antiferromagnetic"}, "notes_on_the_results": {"notes": ["With 2% less and more volume (steps of 0.02 in ln V), and the shape and atoms relaxed, in the same magnetic order, the pressure changes by +1.89 and −1.74 GPa, which is a bulk modulus of 90.7 GPa. Each 1% of volume changes a by 0.31% and c by 0.38%.", "The r²SCAN+U gap changes by −4 meV when squeezed and by +1 meV when stretched, so dE/d ln V is 0.12 eV and dE/dP is −1.3 meV per GPa. The two sides differ, so that slope is rough.", "The gap stays direct, so the least direct gap has nearly the same slope.", "The integral of the spin density's size, which is 0.69 μB per atom, changes by −0.29% when squeezed and by +0.28% when stretched, so d ln m/d ln V is 0.14.", "A slope of under 1 eV in the volume is within the method's error, so even its sign is unsure."]}, "run_times": {"this_property": ["r²SCAN+U relaxation in a fixed cell, 5 runs (24 atoms, 144 k-points, spin-polarised): from 24 s (1 step) to 55 s (4 steps) on 16 vCPUs (AMD EPYC), summing to 3.2 min.", "r²SCAN+U single point with band energies, 3 runs (24 atoms, 144 k-points, bands at 43 k-points, spin-polarised): 38 to 48 s each on 16 vCPUs (AMD EPYC), summing to 2.2 min.", "Together these used 87 vCPU-minutes."]}}